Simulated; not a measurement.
{"formula": "(NO2)RuF6", "space_group": "Cmmm", "property": "Mössbauer parameters", "of": {"nucleus": "99Ru"}, "method": {"name": "r²SCAN+rVV10", "program": "dft", "known_error": "In our tests its isomer shifts missed 11 measured ones by 0.06 mm/s on average, of a range of 1.9."}, "notes": ["The parameters are for atoms at rest. Velocities are for the γ ray of 89.4 keV. The coupling is eQVzz, for the excited level's tabulated quadrupole moment Q of +231 mb (Stone, IAEA, INDC(NDS)-0833, 2021).", "The hyperfine field rests on the calculated magnetic order, leaves out its orbital and dipolar parts, which can be as large, and isn't given as a value. In our tests on two oxides, with parallel spins, it was 0.9 and 2.9 times the measured one.", "The isomer shift is against Ru metal, from the density at the nucleus by a straight line that is fitted to the measured shifts of 11 sites. Four of those are complex ions, which we calculated in salts of our own choice. We haven't compared this nucleus's calculated couplings with measured ones.", "The gradients are those of the magnetic state, whose order, uneven filling of the orbitals or slight distortion can give a site a gradient or an asymmetry that the structure's symmetry forbids.", "The gradient at Ru depends on how its open d shell is filled, which spin–orbit coupling, left out here, can change. In our tests on four salts of Fe with nearly degenerate d orbitals, the splittings were mostly 1.6 to 3 times too large.", "The remaining notes are on the crystal's structure and ground state.", "Without a U, the gap in r²SCAN+rVV10 of a compound with moments on an open d shell can be several times too narrow.", "r²SCAN+rVV10 can choose the wrong magnetic order, or give one to a crystal that really has none."], "caution": "The crystal's structure or ground state is in some doubt; see the notes after the results.", "structure": {"cell": {"a": 6.665, "b": 6.817, "c": 5.479}, "sites": [["Ru", "2a", 0, 0, 0], ["N", "2c", 0.5, 0, 0.5], ["O", "4h", 0.3327, 0, 0.5], ["F", "4g", 0.279, 0, 0], ["F", "8n", 0, 0.1909, 0.2449]], "relaxed_in": "r²SCAN+rVV10", "starting_structure": "a guess, made by putting other elements into another crystal's structure, and relaxing or resizing it with learned potentials"}, "values": {"sites": {"Ru": {"isomer_shift_mm_per_s": 0.08, "quadrupole_coupling_mm_per_s": -0.2, "Vzz_1e21_V_per_m2": -2.57, "asymmetry": 0.34, "Vzz_axis": "along a (towards a neighbouring F)", "contact_hyperfine_field_T": null}}}, "ground_state": {"method": "r²SCAN+rVV10", "program": "dft", "energy_above_hull_meV_per_atom": 0, "magnetic_order": "antiferromagnetic"}, "notes_on_the_results": {"notes": ["At Ru the calculation gives a contact hyperfine field of size 56.9 T.", "By Löwdin's projections, Ru's d orbitals hold 5.56 electrons, and dxy + dx²−y² − (dxz + dyz)/2 − dz² is −0.02, with z along the axis of Vzz. These counts move charge from anions to cations, so they compare only between sites with like neighbours, and to about 0.03 electron. A positive imbalance makes Vzz more positive, but uneven p orbitals, which aren't counted, often outweigh it.", "The remaining notes are on the crystal's structure and ground state.", "The ground state leaves out spin–orbit coupling, which is strong on Ru, and can change or remove the moments, and with them the order and any gap."]}, "run_times": {"this_property": ["r²SCAN+rVV10 single point with electric field gradients (20 atoms, 144 k-points, spin-polarised): 14 s on 16 vCPUs (Intel Xeon).", "r²SCAN+rVV10 single point (20 atoms, 144 k-points, spin-polarised): 22 s on 16 vCPUs (Intel Xeon).", "Together these used 9.6 vCPU-minutes."]}}